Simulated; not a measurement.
{"series": "Knocking N, kicked with any ligands of its own, off β-Si₃N₄(0001) with 6.0 NH₂ and 6.0 NH per nm², along the normal, after a modification (added HCl)", "what_changes": "the coverage, and with it the site", "about": "These values are gathered from the members' own records, and the series may have further members that aren't given here. A pair of members is compared in the methods that have both. The methods disagree on it if two put it in opposite orders, each by more than any stated margin, and it's otherwise too close to tell if one is within that margin. Signs are counted likewise. A percentage is null where the mean size is within the margin. Agreement between methods doesn't show that they're right.", "quantities": [{"quantity": "the least kick that takes it off, in eV", "methods_and_checks": ["Molecular dynamics in r²SCAN in VASP, on few k-points, with each threshold found to within 3%. Where surfaces are compared, each has one site, chosen for its few bonds to the host, and beside a foreign atom if any is. It needn't be the easiest site. A group's atoms all get the same velocity, and the threshold for a recoil of just one of them could be quite different. A sample was searched again in other functionals. Three thresholds in r²SCAN were checked against electron-beam damage. A threshold's largest part is the energy to free an atom, which was checked by 24 elements' cohesive energies, without zero-point or spin–orbit terms. In r²SCAN those are a mean of 0.36 eV (6%) off, and the differences between elements 0.51 eV (25%), of which 94% have the right sign. The three thresholds meet the marks that were set beforehand, and those differences miss theirs, of 20%. Neither check has a surface of this sort, so it's unchecked."], "members": [{"member": "none: NH₂ from atom 132, with 1 bond to Si", "r²SCAN": 5.43}, {"member": "1 in the cell, or 0.7 per nm²: NH₃ from atom 132, with 1 bond to Si", "note": "Its own record lists doubts.", "r²SCAN": 3.34}, {"member": "4 in the cell, or 2.7 per nm²: NH₄ from atom 140, with 0 bonds to the rest", "note": "Its own record lists doubts.", "r²SCAN": 5.81, "PBEsol": 5.52, "RPBE": 5.18}]}, {"quantity": "the frozen removal energy, in eV", "methods_and_checks": ["In VASP, on few k-points. The energy to take the kicked atoms far away with every atom frozen, theirs and the slab's, as single points on the r²SCAN structure. The slab and the free atoms are each neutral, and each the lowest that a few starting spins led to. The other methods start from r²SCAN's electronic states, and only rVV10 has long-range dispersion. Nothing relaxes, so it's more than a desorption energy. It can't be measured."], "members": [{"member": "none: NH₂ from atom 132, with 1 bond to Si", "r²SCAN": 4.78, "r²SCAN+rVV10": 4.91, "PBEsol": 5.15, "RPBE": 4.37, "HSE06": 4.82}, {"member": "1 in the cell, or 0.7 per nm²: NH₃ from atom 132, with 1 bond to Si", "note": "Its own record lists doubts.", "r²SCAN": 3.13, "r²SCAN+rVV10": 3.3, "PBEsol": 3.08, "RPBE": 2.32, "HSE06": 3.1}, {"member": "4 in the cell, or 2.7 per nm²: NH₄ from atom 140, with 0 bonds to the rest", "note": "Its own record lists doubts.", "r²SCAN": 5.71, "r²SCAN+rVV10": 5.82, "PBEsol": 5.5, "RPBE": 4.99, "HSE06": 6.17}], "agreement": {"margin": 0.1, "all methods": {"on_each_member's_sign": {"agree": 3, "disagree": 0}, "on_each_pair's_order": {"agree": 3, "disagree": 0}}, "r²SCAN+rVV10 against r²SCAN": {"on_each_member's_sign": {"agree": 3, "disagree": 0}, "on_each_pair's_order": {"agree": 3, "disagree": 0}, "mean_difference": 0.137, "mean_absolute_difference_as_percent_of_the_mean_size": 3.0, "mean_absolute_difference_in_changes_between_members_as_percent_of_their_mean_size": 2.3}, "PBEsol against r²SCAN": {"on_each_member's_sign": {"agree": 3, "disagree": 0}, "on_each_pair's_order": {"agree": 3, "disagree": 0}, "mean_difference": 0.0367, "mean_absolute_difference_as_percent_of_the_mean_size": 4.6, "mean_absolute_difference_in_changes_between_members_as_percent_of_their_mean_size": 22.5}, "RPBE against r²SCAN": {"on_each_member's_sign": {"agree": 3, "disagree": 0}, "on_each_pair's_order": {"agree": 3, "disagree": 0}, "mean_difference": -0.647, "mean_absolute_difference_as_percent_of_the_mean_size": 14.2, "mean_absolute_difference_in_changes_between_members_as_percent_of_their_mean_size": 15.5}, "HSE06 against r²SCAN": {"on_each_member's_sign": {"agree": 3, "disagree": 0}, "on_each_pair's_order": {"agree": 3, "disagree": 0}, "mean_difference": 0.157, "mean_absolute_difference_as_percent_of_the_mean_size": 3.9, "mean_absolute_difference_in_changes_between_members_as_percent_of_their_mean_size": 19.0}}}]}